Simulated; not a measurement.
{"material": "amorphous Sn₇₁Hf₂₉ oxide", "family": "amorphous oxide semiconductors", "design": {"base": "Sn", "second": "Hf", "second_percent": 29, "third": null, "third_percent": 0, "fourth": null, "fourth_percent": 0}, "nominal_atomic_percent": {"Hf": 9.67, "O": 66.67, "Sn": 23.67}, "method": "One cell of this glass, which learned potentials quenched from the melt and DFT then relaxed. One cell's values scatter about the glass's. Springs kept the hot anions from pairing. So fast a quench leaves more disorder than a real glass has, and the composition may really crystallise or unmix. VASP then calculated the cells in r²SCAN+rVV10 at one k-point, without spin. A cell counts as relaxed if no force is over 0.15 eV/Å. A learned potential proposes how the ions follow a strain or a field, and directions in which it slides are pinned. That can leave one cell's modulus a fifth too high. The moduli are Voigt's averages, an upper bound. Neighbours are counted within 1.32 times the cation's usual distance to its three nearest anions, and their means are over the cations. The mean bond length averages each kind of bond's median. The formation energy is from the elements' crystals and molecules, whose runs had their own cutoff and k-meshes, with no correction. The electrons' responses are plain r²SCAN's. ε∞ is from our DFT code, by perturbation theory on a 3×3×3 mesh, with the cells as VASP had relaxed them. The ions' part of κ is VASP's, with Born charges from a finite field at one k-point. The spectrum is VASP's, of independent electrons on a 3×3×3 mesh, with the empty bands raised by HSE06's shift. Tauc's line is fitted where α is 30,000 to 200,000 per cm, and no gap is given where it ends well below the cells' lowest transitions. The index is at 633 nm, from our DFT code's ε∞, with that spectrum's dispersion.", "check_against_measurements": {"summary": "Against measurements on dense films and bulk glasses of oxides and oxynitrides, this method's mean error, and its root-mean-square error in a change, were: density 1% low and 5% (45 cases); Young's modulus 18% low and 21% (29 cases); index 1% high and 3% (34 cases); dielectric constant κ 3% low and 37% (76 cases); Tauc gap 13% low and 23% (31 cases, and 1 with no value). Over amorphous materials of all sorts, they were 1% high and 2% for 50 bond lengths, and 1% high and 13% for 53 coordination numbers. No formation energy or thermal conductivity was compared. Those cases had ε∞ from VASP's finite field at one k-point, so the index and κ with our DFT code's ε∞ haven't been compared with measurements.", "properties": {"density": {"bar": "met", "least_change_taken_as_resolved": "12%"}, "Young's modulus": {"bar": "missed, with an error in a change of 21% (23% among films), against a bar of 11% and 64% for predicting no change", "least_change_taken_as_resolved": "26%"}, "refractive index": {"bar": "missed, with an error in a change of 4.1% among films, against a bar of 3.5% and 19% for predicting no change", "least_change_taken_as_resolved": "7%"}, "dielectric constant κ": {"bar": "missed, with an error in a change of 37% (45% among films), against a bar of 15% and 90% for predicting no change", "least_change_taken_as_resolved": "57%"}, "mean bond length": {"bar": "missed, with an error in a change of 2.7% among films, against a bar of 2% and 22% for predicting no change", "least_change_taken_as_resolved": "4%"}, "mean coordination number": {"bar": "missed, with an error in a change of 13% (15% among films), against a bar of 10% and 69% for predicting no change", "least_change_taken_as_resolved": "17%"}}}, "atoms_in_the_cell": {"Hf": 10, "O": 68, "Sn": 24}, "density_g_per_cm3": 7.332, "youngs_modulus_gpa": 120.252, "mean_coordination": 6.206, "mean_bond_length_angstrom": 2.09, "formation_energy_ev_per_atom": -2.317, "static_dielectric_constant": 15.223, "refractive_index": 2.094, "bulk_modulus_gpa": 122.56, "shear_modulus_gpa": 44.989, "electronic_dielectric_constant": 4.229, "hse06_gap_between_levels_at_gamma_ev": 2.948, "failures": [], "structure_from_the_learned_potential": {"cubic_cell_side_angstrom": 10.912, "positions_angstrom": {"Hf": [[2.974, 8.278, 10.617], [2.767, 5.507, 8.628], [10.866, 3.559, 8.78], [7.783, 0.405, 4.036], [5.879, 8.994, 5.059], [1.607, 1.404, 3.731], [5.331, 5.874, 10.876], [8.315, 3.618, 3.197], [0.855, 8.296, 7.953], [0.586, 6.255, 2.623]], "O": [[7.638, 3.883, 1.246], [3.329, 6.252, 10.564], [1.051, 8.488, 9.995], [6.624, 7.135, 4.482], [9.742, 7.878, 8.606], [7.365, 4.638, 7.848], [4.81, 4.856, 1.633], [8.63, 10.582, 7.79], [1.087, 1.334, 5.742], [1.048, 3.788, 7.016], [3.03, 7.838, 8.479], [8.076, 9.139, 5.13], [3.691, 0.858, 7.199], [0.414, 5.306, 4.398], [4.85, 7.46, 6.238], [9.446, 6.975, 6.223], [1.538, 8.309, 1.461], [9.606, 0.334, 4.919], [9.77, 4.773, 7.379], [4.169, 5.46, 4.111], [4.981, 5.768, 8.699], [2.779, 1.917, 10.83], [9.98, 4.607, 2.223], [8.109, 2.286, 4.833], [1.634, 4.224, 9.74], [3.184, 2.564, 4.803], [9.647, 4.871, 9.927], [0.792, 10.354, 8.257], [7.418, 6.159, 10.388], [0.855, 6.218, 8.26], [2.755, 5.506, 6.545], [1.16, 1.857, 8.411], [2.163, 7.248, 3.551], [9.689, 10.085, 2.261], [7.624, 9.189, 10.805], [4.981, 2.122, 1.925], [6.373, 0.954, 8.935], [10.099, 7.674, 3.604], [0.911, 10.889, 0.77], [6.269, 2.634, 6.809], [5.81, 9.564, 7.15], [4.054, 9.229, 1.375], [3.067, 0.278, 2.745], [8.287, 1.58, 10.753], [1.652, 5.214, 1.435], [10.859, 1.85, 2.745], [5.134, 8.092, 10.145], [2.42, 2.889, 2.476], [0.015, 2.449, 10.812], [3.204, 10.358, 10.186], [1.225, 10.175, 3.942], [6.582, 9.773, 3.061], [1.44, 7.642, 6.086], [9.812, 10.528, 10.417], [6.239, 3.916, 3.644], [7.91, 5.878, 2.697], [5.7, 3.674, 10.298], [8.534, 4.722, 4.946], [5.833, 0.253, 0.517], [3.664, 3.595, 8.062], [7.247, 7.486, 7.838], [5.82, 7.198, 1.546], [10.118, 7.097, 1.016], [8.018, 1.595, 2.393], [10.55, 9.403, 6.358], [6.158, 0.231, 5.213], [4.043, 8.798, 4.323], [9.546, 2.201, 7.572]], "Sn": [[10.538, 0.535, 6.925], [3.89, 0.579, 0.948], [8.853, 5.505, 0.785], [7.902, 10.809, 9.69], [1.625, 3.435, 0.701], [8.676, 8.716, 7.055], [8.588, 6.684, 4.473], [6.133, 9.159, 1.165], [8.278, 3.42, 6.494], [5.866, 5.883, 3.087], [4.2, 3.513, 3.259], [8.611, 6.1, 8.626], [5.623, 0.685, 7.126], [9.957, 1.035, 1.136], [10.665, 9.006, 0.604], [3.204, 6.915, 5.24], [2.659, 9.152, 2.937], [5.614, 3.793, 8.325], [10.322, 9.504, 4.255], [1.528, 0.512, 9.826], [2.541, 2.424, 6.791], [0.535, 5.651, 6.3], [6.592, 2.286, 0.692], [5.204, 7.838, 8.149]]}}, "structure_relaxed_by_dft": {"cubic_cell_side_angstrom": 10.903, "positions_angstrom": {"Hf": [[2.968, 8.26, 10.624], [2.764, 5.501, 8.63], [10.847, 3.558, 8.777], [7.788, 0.401, 4.034], [5.875, 8.99, 5.037], [1.596, 1.409, 3.726], [5.336, 5.861, 10.864], [8.331, 3.609, 3.189], [0.864, 8.294, 7.938], [0.593, 6.261, 2.606]], "O": [[7.651, 3.871, 1.237], [3.333, 6.242, 10.56], [1.049, 8.467, 9.986], [6.632, 7.137, 4.476], [9.735, 7.874, 8.597], [7.352, 4.65, 7.827], [4.818, 4.839, 1.632], [8.62, 10.582, 7.775], [1.087, 1.341, 5.74], [1.051, 3.793, 7.022], [3.033, 7.843, 8.478], [8.08, 9.15, 5.114], [3.673, 0.855, 7.207], [0.407, 5.305, 4.386], [4.856, 7.449, 6.225], [9.415, 6.969, 6.218], [1.514, 8.3, 1.473], [9.61, 0.342, 4.933], [9.763, 4.768, 7.374], [4.173, 5.449, 4.114], [4.981, 5.772, 8.688], [2.768, 1.925, 10.832], [10.001, 4.612, 2.199], [8.121, 2.287, 4.826], [1.628, 4.226, 9.741], [3.187, 2.547, 4.796], [9.635, 4.866, 9.908], [0.782, 10.35, 8.259], [7.41, 6.153, 10.373], [0.863, 6.221, 8.25], [2.767, 5.497, 6.542], [1.158, 1.865, 8.409], [2.169, 7.24, 3.549], [9.666, 10.075, 2.269], [7.627, 9.167, 10.8], [4.973, 2.115, 1.919], [6.342, 0.916, 8.929], [10.09, 7.663, 3.594], [0.892, 10.883, 0.774], [6.269, 2.625, 6.816], [5.788, 9.559, 7.126], [4.041, 9.188, 1.383], [3.044, 0.279, 2.725], [8.269, 1.57, 10.731], [1.695, 5.222, 1.437], [10.826, 1.863, 2.747], [5.126, 8.092, 10.144], [2.409, 2.892, 2.487], [10.896, 2.455, 10.809], [3.191, 10.348, 10.194], [1.22, 10.172, 3.94], [6.563, 9.761, 3.058], [1.451, 7.633, 6.077], [9.798, 10.515, 10.397], [6.248, 3.896, 3.641], [7.914, 5.848, 2.698], [5.702, 3.668, 10.281], [8.525, 4.711, 4.938], [5.826, 0.237, 0.518], [3.663, 3.593, 8.065], [7.234, 7.496, 7.842], [5.821, 7.176, 1.549], [10.1, 7.092, 1.008], [7.995, 1.594, 2.384], [10.549, 9.385, 6.354], [6.165, 0.234, 5.21], [4.035, 8.806, 4.323], [9.538, 2.202, 7.571]], "Sn": [[10.531, 0.534, 6.915], [3.888, 0.583, 0.942], [8.847, 5.495, 0.774], [7.887, 10.787, 9.676], [1.607, 3.44, 0.712], [8.667, 8.715, 7.045], [8.587, 6.669, 4.463], [6.122, 9.138, 1.161], [8.276, 3.42, 6.49], [5.871, 5.867, 3.092], [4.207, 3.512, 3.249], [8.599, 6.104, 8.611], [5.607, 0.685, 7.114], [9.932, 1.034, 1.138], [10.643, 8.996, 0.59], [3.207, 6.906, 5.234], [2.654, 9.147, 2.939], [5.61, 3.806, 8.308], [10.311, 9.493, 4.256], [1.527, 0.521, 9.824], [2.54, 2.427, 6.786], [0.543, 5.644, 6.288], [6.588, 2.283, 0.695], [5.192, 7.843, 8.137]]}}, "run_times": ["r²SCAN response to a field in our DFT code, 4 runs (99 to 102 atoms): 32 to 34 s each on one H100."]}